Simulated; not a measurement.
{"formula": "Ca2YbRuO6", "space_group": "P2_1/c", "property": "refractive index and optical absorption", "method": {"name": "r²SCAN by independent particles, moved to HSE06's gap, without excitons, local fields, phonons or spin–orbit coupling", "program": "dft", "known_error": "We have no test on compounds of ytterbium, and in our tests on 54 other crystals with direct gaps over 1.2 eV, it missed the refractive index measured below the gap by 3% on average."}, "notes": ["Spin–orbit coupling, which is left out, splits a partly filled f shell, and may change the gap and this spectrum markedly.", "The onsets share the error of HSE06's gap. In our one test on a magnet of a 4d or 5d metal HSE06's gap was about 2 eV wider than the measured one, and in 44 magnetic insulators of 3d metals it missed by 0.7 eV on average.", "Coordinates of k are in the reciprocal axes of the conventional cell.", "The remaining notes are on the crystal's structure and ground state.", "r²SCAN binds trivalent Yb too weakly, by about 0.6 eV for each Yb atom beyond its usual error, and divalent YbCl₂ by 0.4, in our tests against measurement. It also puts Yb's filled 4f levels too high, which narrows the gap of a compound of divalent Yb or closes it.", "Beside the open 4f shell of trivalent Ce, Eu or Yb, the gap in r²SCAN usually opens at the 4f levels, and was 4 to 8 times too narrow in our tests on five oxides.", "With spin–orbit coupling a gap in r²SCAN is usually too narrow, so it needn't be nearer the real one than the gap without.", "The magnetic orders were compared without spin–orbit coupling, which is strong on Ru, and can change which is lowest.", "r²SCAN can choose the wrong magnetic order, or give one to a crystal that really has none."], "caution": "Some of these results are doubtful; see the notes after them.", "structure": {"cell": {"a": 5.507, "b": 5.728, "c": 9.623, "beta": 124.75}, "sites": [["Ca", "4e", 0.264, 0.0568, 0.7486], ["Yb", "2a", 0, 0, 0], ["Ru", "2d", 0.5, 0, 0.5], ["O", "4e", 0.1602, 0.0397, 0.2658], ["O", "4e", 0.2653, 0.6872, 0.052], ["O", "4e", 0.3762, 0.2165, 0.0582]], "relaxed_in": "r²SCAN", "starting_structure": "a calculated one from the Open Quantum Materials Database"}, "values": {"refractive_index_at_long_wavelengths": 2.24, "electronic_permittivity": 5.02, "refractive_index_at_589_nm": 2.37, "refractive_index_at_589_nm_by_polarisation": {"nearly perpendicular to the bc plane": 2.35, "at 3° from c": 2.37, "along b": 2.4}, "birefringence_at_long_wavelengths": 0.029, "birefringence_at_589_nm": 0.045, "abbe_number": null, "onset_of_direct_absorption_at_1_per_μm_eV": 2.72, "onset_above_band_gap_eV": 0.26, "onset_of_direct_absorption_at_10_per_μm_eV": 3.48, "direct_absorption_at_589_nm_per_μm": 0, "efficiency_of_an_ideal_solar_cell_0.5_μm_thick_by_direct_absorption_percent": 7.7}, "ground_state": {"method": "r²SCAN", "program": "dft", "energy_above_hull_meV_per_atom": 0, "magnetic_order": "antiferromagnetic"}, "notes_on_the_results": {"notes": ["The shift to HSE06's gap, of 1.91 eV, is probably set by d or f levels. It would then be false for the other transitions, and this spectrum far from the real one.", "Every transition is moved up by 1.91 eV, which makes the least direct gap 2.63 eV, as in HSE06. The band gap in HSE06 is 2.46 eV, and without phonons nothing is absorbed between the two.", "The transition across r²SCAN's least direct gap, at the zone-boundary point k = (0, 0.5, 0.5), is forbidden or nearly so: its Kane energy 2|p|²/m is under 0.01 eV. No transition at that point up to 3.0 eV higher has a mean Kane energy of 1 eV.", "The polarisations' onsets lie close together: their spread, from where one reaches 1 per μm to where all do, is 0.04 eV.", "Up to 10 eV, the mean ε₂, smoothed, has peaks of 3.8 at 3.9 eV, 4.4 at 4.9 eV and 5.8 at 9.5 eV.", "The mean index rises by 0.1544 from 656 to 486 nm, for an Abbe number of 8.9, which doesn't count, since the crystal absorbs at or near those wavelengths.", "Sunlight (AM1.5G) offers 6.7 mA/cm² above the band gap of 2.46 eV, of which a film 500 nm thick on a mirror, with no reflection at its front, absorbs 3.9 by direct transitions. With only the radiative loss of a perfect absorber with that gap, a film's efficiency would be 7.7%. That is as uncertain as the absorption near the edge.", "The shift exceeds the gap that it corrects, so the strength of the absorption near the edge is uncertain. Where that absorption is strong, the index is uncertain too, even at long wavelengths. In a magnet one shift for all transitions is crude, and those within an ion's own shell, which colour many such crystals, are missing. r²SCAN misplaces the f levels of Yb, so the transitions from or to them are unreliable."]}, "run_times": {"this_property": ["HSE06 single point with band energies (20 atoms, 36 k-points, bands at 8 k-points, spin-polarised): 13 min on 16 vCPUs (AMD EPYC).", "r²SCAN single point with independent-particle optics, with its SCF unconverged, 2 runs (20 atoms, 150 k-points, 96 empty bands, spin-polarised): 4.8 to 8.9 min each on 16 vCPUs (AMD EPYC).", "r²SCAN single point with independent-particle optics (20 atoms, 150 k-points, 96 empty bands, spin-polarised): 19 min on 32 vCPUs (AMD EPYC).", "r²SCAN single point with independent-particle optics (20 atoms, 150 k-points, 1 k-point for the optics, 66 empty bands, spin-polarised): 4.4 min on 16 vCPUs (AMD EPYC).", "Together these used 19 vCPU-hours."]}}